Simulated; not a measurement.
{"material": "ZrO2 with Gd on 6.25% of the cation sites, Ti on 3.12% of the cation sites and compensating vacancies on 1.56% of the O sites, stress-free", "series": ["Fluorite oxides with 2 Gd on cation sites, 1 Ti on cation sites and 1 anion vacancy, in a cell of 32 formula units, stress-free: the host changes", "ZrO2 with 2 X on cation sites, 1 Ti on cation sites and 1 anion vacancy, in a cell of 32 formula units, stress-free: the element X changes", "ZrO2 with 2 Gd on cation sites, 1 X on cation sites and 1 anion vacancy, in a cell of 32 formula units, stress-free: the element X changes", "ZrO2 with 2n Gd on cation sites, n Ti on cation sites and n anion vacancies, in a cell of 32 formula units, stress-free: the number n changes"], "method": "Plane-wave PAW DFT in our DFT code, with static nuclei, in a neutral periodic cell of 32 formula units, Zr29Gd2TiO63. Structures were searched with the learned potential PET-MAD, which also proposed the steps, and relaxed on r²SCAN+rVV10's forces at the k-point (¼, ¼, ¼). Values in r²SCAN, PBEsol and LDA are each relaxed again in that functional, on its own lattice, and HSE06's are single points on the r²SCAN+rVV10 structures. Energies, gaps and charges are taken on four k-points that include Γ, after a search for lower electronic states, which also tries spin in the main method, and in the others if the gap is narrow. A gap is between the last filled and the first empty level there, a defect's included. The smooth cutoff is centred at 570 eV, or 510 eV in HSE06. The cell's edges are free and its angles held, but for the monoclinic phase's own. The polar phase's long axis is a, its polar and spacer layers alternate along b, and its polar axis is c. Space groups are those of the pure oxides. Each phase was tested for a plateau by relaxing its atoms further, towards 0.001 eV/Å, and then its cell if they moved, and any fall of over 0.5 meV per formula unit was kept. The cations are in one fixed quasi-random arrangement. The 4f shell of Gd is held in the core. Coordinations are Hoppe's effective ones, with their weighted bond lengths. PET-MAD tried each compensating vacancy or guest anion on each site in turn, separately in each stress-free phase. The search for the tetragonal phase leans against forms in which Hf and Zr lose their eighth bond, and of two searches for a sevenfold phase, one that keeps it whole is preferred to one that half collapses. Two cells' levels are lined up by the mean electrostatic potential at their O atoms. There is no vibrational, surface or interface energy.", "known_errors": ["The checks against measurements give mean differences, for r²SCAN+rVV10 unless another method is named. Our marks were set beforehand. A value's is in brackets, and changes between compositions or stresses have to be within 50% of their size, with 80% going the right way.", "The polar phase's lattice constants, against measured ones of HfO2 with Ce, Y or Zr and of ZrO2: 0.6% off on 16 values (mark 1%). This met our marks.", "The HSE06 gap, against a film of Hf0.5Zr0.5O2: 6% too high on 1 value (mark 10%). This met our marks.", "The tetragonal phase's energy over the monoclinic's at 0 K, against the heats of that change in hot HfO2 and ZrO2: 28% too high on 2 values (mark 30%); the change is 98% off. This missed our marks.", "Whether the dopants with which one lab found a high remanent polarisation (Y, La, Sr, Ba, Nd, Sm and Er) favour polar over monoclinic HfO2, at 6.25%, more than those with a low one (Al, Ga, In, Mg, Co and Ni): 42 of 42 pairs go the right way. This met our marks. The order within either group wasn't tested.", "Which way HfO2's phases move with more Y, Sr, Ba, Mg or Ce, against experiment: 5 of 6 go the right way. This met our marks. The wrong one is Mg's.", "Other dopants weren't checked, nor the effects of vacancies or strain.", "VASP's r²SCAN+rVV10 differs by 6% on 23 energies (of 36 meV per formula unit on average).", "In undoped crystals, on 33 energies (of 47 meV per formula unit on average), the differences from the RPA are 6% for r²SCAN+rVV10, 33% for r²SCAN, 13% for PBEsol, 35% for LDA and 50% for HSE06.", "A doped cell's stress-free phases are searched twice, the second time harder. So a lower form may remain.", "Another quasi-random arrangement of the dopants changed 84 energies between phases by 24% on average, and 28 meV per formula unit at most."], "energy_over_the_polar_phase_meV_per_formula_unit": {"monoclinic (P2₁/c)": {"r²SCAN+rVV10": -29.2, "r²SCAN": -44.6, "PBEsol": -46.2, "LDA": -32.9, "HSE06": -56.5, "methods_agree_on_the_sign": "yes"}, "antipolar orthorhombic (Pbca)": {"r²SCAN+rVV10": -12.7, "r²SCAN": -8.2, "PBEsol": -7.1, "LDA": -7.7, "HSE06": -4.2, "methods_agree_on_the_sign": "yes"}, "tetragonal (P4₂/nmc)": {"r²SCAN+rVV10": -17.3, "r²SCAN": -10.8, "PBEsol": -15.1, "LDA": -33.0, "HSE06": -9.6, "methods_agree_on_the_sign": "yes"}}, "lowest_of_these": {"r²SCAN+rVV10": "monoclinic", "r²SCAN": "monoclinic", "PBEsol": "monoclinic", "LDA": "tetragonal or monoclinic (within 2 meV)", "HSE06": "monoclinic"}, "r²SCAN+rVV10_over_the_polar_phase_in_two_other_quasi_random_arrangements_searched_once_meV_per_formula_unit": [{"monoclinic": -17.8, "antipolar": -9.8, "tetragonal": -11.7}, {"monoclinic": -25.1, "antipolar": -6.5, "tetragonal": -14.5}], "changes": {"from": "ZrO2, stress-free", "the monoclinic (P2₁/c) phase's energy over the polar phase's, in meV per formula unit": {"r²SCAN+rVV10": 5.0, "r²SCAN": 5.8, "PBEsol": 6.5, "LDA": 6.6, "HSE06": 6.2, "methods_agree_on_the_sign": "yes"}, "the antipolar orthorhombic (Pbca) phase's energy over the polar phase's, in meV per formula unit": {"r²SCAN+rVV10": 1.1, "r²SCAN": 1.8, "PBEsol": 4.1, "LDA": 5.5, "HSE06": 3.2, "methods_agree_on_the_sign": "too close to tell"}, "the tetragonal (P4₂/nmc) phase's energy over the polar phase's, in meV per formula unit": {"r²SCAN+rVV10": -44.1, "r²SCAN": -41.2, "PBEsol": -41.1, "LDA": -43.1, "HSE06": -41.3, "methods_agree_on_the_sign": "yes"}, "the polar phase's gap, in eV": {"r²SCAN+rVV10": -1.27, "r²SCAN": -1.28, "PBEsol": -1.11, "LDA": -1.11, "HSE06": -1.13, "methods_agree_on_the_sign": "yes"}, "the polar phase's last filled and first empty levels, in eV": {"HSE06": [0.03, -1.1]}}, "phases": {"polar orthorhombic (Pca2₁)": {"search": "PET-MAD relaxed 91 starts, of which 91 kept this phase, and r²SCAN+rVV10 refined 18.", "r²SCAN+rVV10": {"a_b_c_A": [5.27, 5.088, 5.112], "volume_per_cation_site_A3": 34.26, "by_element": {"Gd": {"coordination": 6.8, "bond_A": 2.305, "bader_charge_e": 2.21}, "Zr": {"coordination": 6.6, "bond_A": 2.144, "bader_charge_e": 2.69}, "Ti": {"coordination": 5.6, "bond_A": 1.986, "bader_charge_e": 2.32}, "O": {"coordination": 3.3, "bond_A": 2.143, "bader_charge_e": -1.34}}, "mean_anion_shifts_from_fluorite_A": {"tetragonal_along_a": 0.333, "polar_along_c": 0.261, "antipolar_along_c": 0.251}, "rms_shift_from_the_pure_phase_A": 0.13}, "r²SCAN": {"a_b_c_A": [5.287, 5.099, 5.125]}, "PBEsol": {"a_b_c_A": [5.255, 5.077, 5.099]}, "LDA": {"a_b_c_A": [5.21, 5.042, 5.06]}, "gap_eV": {"r²SCAN+rVV10": 3.13, "r²SCAN": 3.12, "PBEsol": 2.76, "LDA": 2.79, "HSE06": 4.39}, "lowest_sites_found": [{"what": "anion vacancy", "bonded_sites": ["Ti", "Zr", "Zr"], "nearest_dopant_A": 2.0}]}, "monoclinic (P2₁/c)": {"search": "PET-MAD relaxed 91 starts, of which 91 kept this phase, and r²SCAN+rVV10 refined 18.", "r²SCAN+rVV10": {"a_b_c_A": [5.303, 5.16, 5.236], "angles_deg": [90.0, 90.0, 99.1], "volume_per_cation_site_A3": 35.37, "by_element": {"Gd": {"coordination": 6.7, "bond_A": 2.29, "bader_charge_e": 2.2}, "Zr": {"coordination": 6.6, "bond_A": 2.14, "bader_charge_e": 2.68}, "Ti": {"coordination": 5.3, "bond_A": 1.965, "bader_charge_e": 2.31}, "O": {"coordination": 3.4, "bond_A": 2.14, "bader_charge_e": -1.34}}}, "r²SCAN": {"a_b_c_A": [5.337, 5.183, 5.234], "angles_deg": [90.0, 90.0, 99.3]}, "PBEsol": {"a_b_c_A": [5.304, 5.158, 5.217], "angles_deg": [90.0, 90.0, 99.5]}, "LDA": {"a_b_c_A": [5.249, 5.115, 5.185], "angles_deg": [90.0, 90.0, 99.4]}, "gap_eV": {"r²SCAN+rVV10": 3.16, "r²SCAN": 3.14, "PBEsol": 2.77, "LDA": 2.79, "HSE06": 4.39}, "last_filled_and_first_empty_levels'_shifts_from_the_polar_phase_eV": {"HSE06": [-0.01, -0.01]}, "lowest_sites_found": [{"what": "anion vacancy", "bonded_sites": ["Ti", "Zr", "Zr"], "nearest_dopant_A": 2.1}]}, "antipolar orthorhombic (Pbca)": {"search": "PET-MAD relaxed 91 starts, of which 91 kept this phase, and r²SCAN+rVV10 refined 18.", "r²SCAN+rVV10": {"a_b_c_A": [5.272, 5.063, 5.089], "volume_per_cation_site_A3": 33.96, "by_element": {"Gd": {"coordination": 6.8, "bond_A": 2.302, "bader_charge_e": 2.21}, "Zr": {"coordination": 6.7, "bond_A": 2.144, "bader_charge_e": 2.68}, "Ti": {"coordination": 5.5, "bond_A": 1.965, "bader_charge_e": 2.34}, "O": {"coordination": 3.3, "bond_A": 2.14, "bader_charge_e": -1.34}}}, "r²SCAN": {"a_b_c_A": [5.282, 5.077, 5.104]}, "PBEsol": {"a_b_c_A": [5.259, 5.053, 5.077]}, "LDA": {"a_b_c_A": [5.22, 5.016, 5.035]}, "gap_eV": {"r²SCAN+rVV10": 3.64, "r²SCAN": 3.65, "PBEsol": 3.24, "LDA": 3.23, "HSE06": 4.87}, "last_filled_and_first_empty_levels'_shifts_from_the_polar_phase_eV": {"HSE06": [-0.16, 0.33]}, "lowest_sites_found": [{"what": "anion vacancy", "bonded_sites": ["Ti", "Zr", "Zr", "Zr"], "nearest_dopant_A": 2.2}]}, "tetragonal (P4₂/nmc)": {"search": "PET-MAD relaxed 91 starts, of which 91 kept this phase, and r²SCAN+rVV10 refined 18.", "r²SCAN+rVV10": {"a_b_c_A": [5.105, 5.178, 5.105], "volume_per_cation_site_A3": 33.73, "by_element": {"Gd": {"coordination": 7.9, "bond_A": 2.347, "bader_charge_e": 2.23}, "Zr": {"coordination": 6.7, "bond_A": 2.155, "bader_charge_e": 2.69}, "Ti": {"coordination": 4.2, "bond_A": 1.88, "bader_charge_e": 2.32}, "O": {"coordination": 3.3, "bond_A": 2.153, "bader_charge_e": -1.35}}, "rms_shift_from_the_pure_phase_A": 0.16, "share_of_Hf_and_Zr_with_eight_bonds_of_those_that_vacancies_allow": 0.99}, "r²SCAN": {"a_b_c_A": [5.115, 5.203, 5.115]}, "PBEsol": {"a_b_c_A": [5.093, 5.155, 5.093]}, "LDA": {"a_b_c_A": [5.054, 5.097, 5.054]}, "gap_eV": {"r²SCAN+rVV10": 4.05, "r²SCAN": 4.06, "PBEsol": 3.61, "LDA": 3.56, "HSE06": 5.32}, "last_filled_and_first_empty_levels'_shifts_from_the_polar_phase_eV": {"HSE06": [-0.14, 0.79]}, "lowest_sites_found": [{"what": "anion vacancy", "bonded_sites": ["Zr", "Zr", "Zr", "Zr"], "nearest_dopant_A": 4.0}]}, "non-polar orthorhombic (Pbcn)": {"search": "PET-MAD relaxed 155 starts, of which 17 kept this phase, and r²SCAN+rVV10 refined 5.", "not_found": "In r²SCAN+rVV10 it relaxed to a structure nearer to the tetragonal phase. It ended 0.24 Å rms from the pure tetragonal phase, with 0 atoms over 0.7 Å from its sites, and 17% of the way to the polar phase. That end lies at -5.9 meV per formula unit from the polar phase."}}, "r²SCAN+rVV10_structure_of_the_polar_phase": {"cell_A": [[10.54, 0.0, 0.0], [0.0, 10.176, 0.0], [0.0, 0.0, 10.223]], "fractional_positions": {"Gd": "0.0112 0.0043 0.0010; 0.5042 0.5009 0.5002", "Zr": "0.0167 0.0090 0.4976; 0.9900 0.2473 0.2491; 0.9855 0.2422 0.7473; 0.0196 0.5073 0.0014; 0.0135 0.5073 0.5016; 0.9790 0.7463 0.2495; 0.9830 0.7403 0.7489; 0.2374 0.0108 0.2508; 0.2337 0.0086 0.7442; 0.2597 0.2337 0.9839; 0.2660 0.2437 0.4929; 0.2364 0.5101 0.7476; 0.2670 0.7411 0.9992; 0.2644 0.7484 0.5063; 0.5179 0.0056 0.0034; 0.5158 0.0025 0.5031; 0.5031 0.2325 0.2557; 0.4878 0.2385 0.7518; 0.5133 0.5067 0.9985; 0.4826 0.7391 0.2494; 0.4872 0.7418 0.7515; 0.7407 0.0066 0.2521; 0.7360 0.0079 0.7512; 0.7682 0.2451 0.0020; 0.7692 0.2404 0.5009; 0.7317 0.5103 0.2486; 0.7345 0.5076 0.7493; 0.7658 0.7357 0.9945; 0.7625 0.7392 0.5005", "Ti": "0.2162 0.5394 0.2659", "O": "0.1438 0.1522 0.1277; 0.1202 0.1481 0.3740; 0.1341 0.1448 0.6209; 0.1230 0.1478 0.8666; 0.0999 0.4111 0.1793; 0.1810 0.4199 0.4212; 0.0718 0.4078 0.6752; 0.1853 0.4072 0.9243; 0.1321 0.6513 0.1328; 0.1116 0.6478 0.3750; 0.1330 0.6440 0.6253; 0.1164 0.6395 0.8774; 0.0714 0.9115 0.1980; 0.1876 0.9155 0.4337; 0.0682 0.9073 0.6757; 0.1903 0.9012 0.9190; 0.3867 0.1337 0.1248; 0.3722 0.0985 0.3758; 0.3852 0.1132 0.6223; 0.3671 0.1000 0.8734; 0.4084 0.3415 0.3869; 0.3266 0.3513 0.6610; 0.4265 0.3404 0.9287; 0.3737 0.5925 0.1322; 0.3490 0.6179 0.3707; 0.3774 0.6169 0.6327; 0.3673 0.6066 0.8776; 0.3221 0.8478 0.1725; 0.4369 0.8363 0.4305; 0.3243 0.8490 0.6760; 0.4388 0.8366 0.9338; 0.6435 0.1387 0.1272; 0.6202 0.1368 0.3800; 0.6372 0.1432 0.6275; 0.6131 0.1427 0.8797; 0.5647 0.4016 0.1702; 0.6814 0.3934 0.4127; 0.5739 0.4020 0.6895; 0.6833 0.4091 0.9311; 0.6286 0.6422 0.1233; 0.6178 0.6464 0.3705; 0.6357 0.6457 0.6293; 0.6175 0.6418 0.8754; 0.5665 0.9115 0.1843; 0.6859 0.9088 0.4317; 0.5674 0.9107 0.6820; 0.6834 0.9092 0.9308; 0.8837 0.1179 0.1345; 0.8706 0.1080 0.3773; 0.8873 0.1049 0.6260; 0.8596 0.1160 0.8716; 0.8312 0.3542 0.1742; 0.9363 0.3412 0.4272; 0.8231 0.3441 0.6731; 0.9395 0.3401 0.9303; 0.8840 0.6084 0.1238; 0.8640 0.6047 0.3746; 0.8835 0.6067 0.6246; 0.8675 0.5962 0.8744; 0.8196 0.8451 0.1706; 0.9319 0.8404 0.4291; 0.8170 0.8412 0.6786; 0.9271 0.8263 0.9212"}}, "run_times": ["one phase's search with PET-MAD, and its r²SCAN+rVV10 relaxations in our DFT code, 20 runs (95 atoms): 490 to 2,873 s each on 8 vCPUs (AMD EPYC, Intel Xeon).", "tighter r²SCAN+rVV10 relaxations of the phases in our DFT code, 12 runs (95 atoms): 44 to 169 s each on 8 vCPUs (AMD EPYC, Intel Xeon).", "r²SCAN+rVV10 single points in our DFT code, with a search for lower electronic states and Bader charges (95 atoms): 3,225 s on 8 vCPUs (Intel Xeon).", "the phases, bands and saddle relaxed again in r²SCAN, in our DFT code, with steps from PET-MAD (95 atoms): 2,032 s on 8 vCPUs (Intel Xeon).", "tighter r²SCAN relaxations of the phases in our DFT code (95 atoms): 347 s on 8 vCPUs (Intel Xeon).", "r²SCAN single points in our DFT code, with a search for lower electronic states (95 atoms): 890 s on 8 vCPUs (Intel Xeon).", "the phases, bands and saddle relaxed again in PBEsol, in our DFT code, with steps from PET-MAD (95 atoms): 6,036 s on 8 vCPUs (Intel Xeon).", "tighter PBEsol relaxations of the phases in our DFT code (95 atoms): 397 s on 8 vCPUs (Intel Xeon).", "PBEsol single points in our DFT code, with a search for lower electronic states (95 atoms): 481 s on 8 vCPUs (AMD EPYC).", "the phases, bands and saddle relaxed again in LDA, in our DFT code, with steps from PET-MAD (95 atoms): 1,361 s on 8 vCPUs (AMD EPYC).", "tighter LDA relaxations of the phases in our DFT code (95 atoms): 387 s on 8 vCPUs (Intel Xeon).", "LDA single points in our DFT code, with a search for lower electronic states (95 atoms): 706 s on 8 vCPUs (Intel Xeon).", "HSE06 single points in our DFT code, with a search for lower electronic states (95 atoms): 3,492 s on 16 vCPUs (Intel Xeon).", "r²SCAN+rVV10 single points in our DFT code, with a search for lower electronic states, 2 runs (95 atoms): 247 to 411 s each on 8 vCPUs (Intel Xeon)."]}